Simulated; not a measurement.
{"material": "amorphous SiO₂/largely crystalline HfO₂ with an oxide layer of 75% Mg and 25% W", "family": "dipole layers between amorphous silica and largely crystalline hafnia", "design": {"dopant": "Mg", "codopant": "W", "share": 25}, "added_cations_1e14_per_cm2": {"Mg": 5.44, "W": 1.81}, "method": "Learned potentials made this structure. NEP89 quenched the two films, and PET-MAD relaxed them, and then, with every mass set to 25 u, melted the middle of the stack at 5000 K, held it at 3200 K for 4.5 ps, cooled it to 1400 K in 9 ps and then to 100 K, and relaxed it. r²SCAN at 500 eV (PAW, Γ point, dipole correction) then relaxed it for up to 12 steps, towards 0.12 eV/Å. Atoms tagged 0 stayed where the potentials put them, and those tagged 2 moved as one body. The undoped stacks' and crystalline oxides' values were calculated beforehand in the DFT code, with the same PAW files. A threshold shift is the vacuum step of a blank, which is the same stack with a layer of HfO₂, less this stack's.", "check_against_measurements": "This method missed its check: for six elements, differences between mean shifts were 0.32 V off, where 0.25 was allowed and predicting no change gives 0.44. That supports a large change's direction, and not its size. The other quantities are unchecked. No measured shift was compared for W.", "limits": "There is no silicon channel, gate metal or fixed charge, and the layer was put at the interface by hand. The potentials have no explicit long-range electrostatics. PET-MAD's energies favour large dipoles more than r²SCAN's do, so it probably exaggerates differences between layers. The slab's free faces can set its gap. The melt's height is fixed by an assumed volume for each oxide, which the added thickness mostly repeats.", "note": "This is one small glass. Its step scatters from glass to glass by 0.6 to 1.2 V, depending on the layer, so only the mean of many is a prediction. A state's shares are as the DFT code divides it among the atoms, and another division would give other shares.", "zero_of_the_shifts": "The blank only adds HfO₂ to HfO₂, which should shift nothing, yet its vacuum step lies 0.26 ± 0.05 V from that of the stack with no layer, for an unknown cause. So the zero of these shifts is unsure by about that much, and those from the blank were mostly more negative than the measured ones. This layer's mean shift is negative from the blank and positive from the stack with no layer, so the calculation doesn't show which way it moves a threshold.", "threshold_shift_of_all_cells_V": {"mean": -0.252, "standard_error": 0.067, "cells": 127, "mean_from_the_stack_with_no_layer": 0.016}, "r2SCAN": {"vacuum_step_hafnia_less_silica_eV": -1.529, "slab_gap_eV": 2.667, "highest_filled_state_shares": {"Si": 0.0, "O": 0.95, "Hf": 0.04, "W": 0.0, "Mg": 0.01}, "lowest_empty_state_shares": {"Si": 0.01, "O": 0.37, "Hf": 0.03, "W": 0.58, "Mg": 0.01}, "threshold_shift_V": -0.266, "largest_force_left_eV_per_angstrom": 1.216, "dopants": {"Mg": {"effective_coordination_number": 3.89, "oxygen_bond_angstrom": 2.009, "share_of_its_oxygens_on_Si": 0.42, "share_of_its_oxygens_on_Hf": 0.63}, "W": {"effective_coordination_number": 4.35, "oxygen_bond_angstrom": 1.822, "share_of_its_oxygens_on_Si": 0.11, "share_of_its_oxygens_on_Hf": 0.67}}, "Si_O_Si_bridges": 43, "oxygens_on_one_Si": 10, "O_O_bonds": 0}, "structure_from_the_learned_potentials": {"cell_angstrom": [10.5, 10.5, 29.0], "elements": "Si O O Si O O Si O O O O O O O O O O O Si Si O Si O O O O Si Si O O Si O O Si Si O Si O Si Si O O O O Si Si O O O O O O O Si Si O O O Si Si Si O O Si O O O Si O O O Si O O O O Hf O O O O Hf O O O O Hf O O O O O O Hf O Hf O O Hf O O O O Hf Hf Hf Hf Hf O Hf Hf Hf Hf O Hf Hf Hf O Hf O O O O Hf O Hf O O O O O O O O O O Hf O O Hf O Hf O O O O O O O O O O W O Mg Mg Mg O Mg Mg O W Mg O", "tags": "00100110100011011001000010011011101100100111100001101101110010010111010111121121111211222212122221221222112121112122112211122111221212221122211211111111111111111111", "positions_angstrom": [[9.808, 4.388, 6.215], [6.827, 3.411, 8.009], [9.159, 6.218, 12.074], [0.954, 9.727, 6.663], [6.502, 7.398, 5.667], [4.933, 6.81, 10.088], [3.047, 4.521, 9.421], [2.878, 5.903, 8.571], [8.618, 7.602, 9.979], [0.759, 0.532, 5.677], [5.803, 4.938, 6.219], [9.678, 7.114, 7.67], [5.34, 6.153, 12.644], [5.63, 2.745, 15.444], [9.866, 4.404, 7.83], [2.915, 8.271, 9.437], [9.529, 1.364, 12.028], [4.779, 7.23, 7.504], [6.358, 0.833, 6.651], [8.662, 0.138, 11.367], [8.28, 4.0, 5.821], [10.03, 7.358, 6.107], [0.396, 3.266, 5.722], [7.738, 0.859, 7.549], [6.57, 4.427, 10.436], [0.888, 8.255, 5.981], [6.811, 3.658, 6.412], [9.858, 6.929, 10.809], [2.19, 9.818, 11.397], [4.859, 0.7, 7.367], [0.076, 4.287, 9.287], [3.093, 7.328, 11.891], [5.897, 2.34, 12.778], [3.263, 0.778, 7.801], [5.896, 3.475, 9.351], [3.436, 4.889, 10.999], [3.914, 7.117, 8.847], [10.159, 9.804, 7.685], [5.733, 1.355, 11.485], [6.037, 6.415, 6.862], [4.265, 3.652, 8.828], [0.509, 3.415, 12.972], [5.894, 1.976, 10.02], [1.62, 3.793, 9.242], [4.239, 6.246, 11.449], [0.844, 1.93, 6.527], [7.196, 6.24, 8.02], [6.655, 10.052, 5.67], [10.175, 5.834, 5.541], [1.601, 1.803, 11.258], [10.485, 5.76, 9.891], [2.39, 1.992, 7.09], [0.641, 7.874, 11.044], [2.776, 0.744, 10.943], [7.415, 8.677, 6.064], [8.889, 9.314, 12.224], [9.898, 3.362, 10.494], [3.134, 0.874, 9.383], [9.21, 0.554, 8.196], [8.287, 7.394, 8.439], [0.193, 2.479, 11.752], [6.299, 2.237, 5.806], [8.869, 8.301, 5.419], [2.195, 8.296, 10.917], [10.222, 1.77, 7.727], [0.273, 4.163, 17.291], [6.98, 0.293, 11.668], [5.858, 6.648, 14.086], [7.6, 8.695, 7.706], [8.969, 0.281, 9.772], [2.43, 9.941, 7.331], [3.923, 5.221, 16.216], [2.879, 0.435, 19.841], [4.515, 1.608, 17.629], [6.21, 5.54, 19.994], [6.186, 9.049, 23.569], [8.214, 2.938, 19.77], [3.774, 7.902, 19.216], [2.688, 9.052, 23.571], [2.13, 2.762, 19.099], [7.331, 6.158, 14.635], [9.173, 4.752, 16.389], [7.789, 4.28, 18.264], [4.432, 6.647, 21.567], [3.305, 6.288, 17.296], [6.124, 7.258, 18.133], [4.431, 2.649, 23.143], [9.684, 6.61, 23.528], [0.934, 9.371, 21.758], [2.684, 3.797, 23.581], [6.862, 9.496, 17.198], [6.182, 1.356, 23.514], [8.738, 8.522, 15.068], [2.685, 10.486, 22.038], [0.926, 1.401, 21.558], [6.186, 10.487, 22.041], [4.43, 1.396, 21.557], [4.917, 4.546, 17.408], [9.686, 10.491, 22.044], [9.686, 9.054, 23.576], [9.504, 5.168, 19.955], [4.435, 9.369, 21.752], [7.935, 1.4, 21.562], [4.436, 7.903, 23.148], [2.036, 7.906, 17.684], [8.301, 10.148, 18.666], [0.932, 2.649, 23.148], [4.411, 6.01, 19.134], [6.179, 3.798, 23.571], [0.878, 4.477, 19.115], [7.92, 6.345, 19.211], [0.891, 0.858, 19.072], [7.937, 7.903, 23.148], [9.76, 0.062, 17.458], [6.182, 5.237, 22.047], [2.683, 5.238, 22.053], [5.265, 9.053, 18.548], [6.101, 8.26, 14.357], [0.935, 7.905, 23.153], [9.682, 1.358, 23.518], [3.836, 9.431, 17.055], [3.532, 0.823, 14.873], [10.109, 2.66, 19.458], [9.684, 5.24, 22.054], [7.938, 6.649, 21.566], [6.33, 2.997, 17.392], [9.71, 0.116, 20.027], [6.266, 10.126, 19.827], [7.935, 4.123, 21.761], [7.938, 9.372, 21.756], [0.891, 6.56, 18.639], [2.685, 6.61, 23.524], [8.764, 8.163, 19.28], [2.68, 1.356, 23.509], [0.934, 4.124, 21.766], [6.188, 6.607, 23.518], [7.248, 7.789, 16.168], [1.704, 1.004, 17.034], [4.43, 4.12, 21.756], [7.932, 2.651, 23.148], [9.682, 3.8, 23.58], [3.939, 2.16, 19.662], [2.811, 5.087, 19.906], [0.93, 6.652, 21.57], [4.862, 6.157, 15.259], [2.873, 4.376, 15.415], [5.782, 2.926, 19.454], [7.957, 3.2, 15.94], [4.221, 0.822, 11.69], [8.462, 6.502, 17.156], [10.188, 5.467, 14.901], [8.013, 3.697, 13.336], [3.36, 0.626, 16.548], [7.649, 0.875, 14.369], [7.539, 9.538, 13.598], [0.242, 7.947, 19.942], [1.243, 4.369, 14.411], [7.645, 1.619, 18.388], [8.147, 4.515, 11.546], [10.22, 9.483, 15.953], [1.283, 8.468, 16.032], [7.029, 2.524, 14.258], [9.158, 6.762, 13.915], [1.213, 9.289, 18.872]]}, "structure_after_r2SCAN": {"cell_angstrom": [10.5, 10.5, 29.0], "elements": "Si O O Si O O Si O O O O O O O O O O O Si Si O Si O O O O Si Si O O Si O O Si Si O Si O Si Si O O O O Si Si O O O O O O O Si Si O O O Si Si Si O O Si O O O Si O O O Si O O O O Hf O O O O Hf O O O O Hf O O O O O O Hf O Hf O O Hf O O O O Hf Hf Hf Hf Hf O Hf Hf Hf Hf O Hf Hf Hf O Hf O O O O Hf O Hf O O O O O O O O O O Hf O O Hf O Hf O O O O O O O O O O W O Mg Mg Mg O Mg Mg O W Mg O", "tags": "00100110100011011001000010011011101100100111100001101101110010010111010111121121111211222212122221221222112121112122112211122111221212221122211211111111111111111111", "positions_angstrom": [[9.808, 4.388, 6.215], [6.827, 3.411, 8.009], [9.107, 6.322, 12.017], [0.954, 9.727, 6.663], [6.502, 7.398, 5.667], [4.845, 6.744, 10.127], [2.997, 4.483, 9.345], [2.878, 5.903, 8.571], [8.623, 7.607, 9.958], [0.759, 0.532, 5.677], [5.803, 4.938, 6.219], [9.678, 7.114, 7.67], [5.073, 5.948, 12.601], [5.192, 2.352, 15.273], [9.866, 4.404, 7.83], [2.922, 8.289, 9.412], [9.536, 1.344, 12.072], [4.779, 7.23, 7.504], [6.358, 0.833, 6.651], [8.648, 0.162, 11.386], [8.28, 4.0, 5.821], [10.03, 7.358, 6.107], [0.396, 3.266, 5.722], [7.738, 0.859, 7.549], [6.534, 4.423, 10.461], [0.888, 8.255, 5.981], [6.811, 3.658, 6.412], [9.871, 6.887, 10.736], [2.233, 9.836, 11.388], [4.859, 0.7, 7.367], [0.069, 4.215, 9.261], [2.928, 7.284, 11.84], [5.969, 2.604, 12.613], [3.263, 0.778, 7.801], [5.891, 3.502, 9.336], [3.251, 4.808, 10.948], [3.914, 7.117, 8.847], [10.159, 9.804, 7.685], [5.714, 1.482, 11.431], [6.037, 6.415, 6.862], [4.265, 3.652, 8.828], [0.291, 3.62, 12.817], [5.881, 1.98, 9.938], [1.609, 3.734, 9.1], [4.013, 6.156, 11.399], [0.844, 1.93, 6.527], [7.196, 6.24, 8.02], [6.655, 10.052, 5.67], [10.175, 5.834, 5.541], [1.6, 1.839, 11.33], [10.559, 5.678, 9.932], [2.39, 1.992, 7.09], [0.577, 7.95, 10.917], [2.769, 0.795, 10.962], [7.415, 8.677, 6.064], [8.726, 9.347, 12.322], [9.922, 3.177, 10.335], [3.123, 0.893, 9.393], [9.21, 0.554, 8.196], [8.287, 7.394, 8.439], [0.142, 2.52, 11.693], [6.299, 2.237, 5.806], [8.869, 8.301, 5.419], [2.145, 8.335, 10.856], [10.222, 1.77, 7.727], [-0.772, 4.551, 16.761], [6.95, 0.408, 11.678], [5.641, 6.915, 13.739], [7.6, 8.695, 7.706], [8.955, 0.252, 9.791], [2.43, 9.941, 7.331], [3.429, 5.931, 15.782], [1.779, 0.861, 19.442], [3.266, 2.176, 17.164], [5.075, 5.948, 19.629], [5.119, 9.441, 23.17], [7.175, 3.02, 19.429], [2.772, 8.398, 18.81], [1.62, 9.444, 23.172], [1.017, 3.189, 18.65], [7.179, 6.542, 14.094], [8.469, 5.31, 15.498], [6.664, 4.561, 18.286], [3.365, 7.038, 21.168], [2.635, 7.004, 16.705], [5.203, 7.66, 17.81], [3.363, 3.041, 22.744], [8.617, 7.002, 23.129], [-0.133, 9.763, 21.359], [1.617, 4.189, 23.181], [5.915, 9.848, 16.768], [5.114, 1.748, 23.115], [8.041, 8.939, 15.005], [1.617, 10.878, 21.638], [-0.141, 1.793, 21.159], [5.119, 10.879, 21.642], [3.363, 1.788, 21.158], [4.025, 4.998, 17.012], [8.618, 10.883, 21.645], [8.619, 9.446, 23.176], [8.675, 5.849, 19.556], [3.368, 9.761, 21.353], [6.867, 1.792, 21.162], [3.369, 8.295, 22.748], [1.105, 8.489, 17.167], [7.326, 10.426, 18.247], [-0.136, 3.041, 22.749], [3.359, 6.497, 18.752], [5.112, 4.189, 23.172], [-0.178, 4.908, 18.584], [6.862, 6.578, 18.837], [-0.217, 1.298, 18.654], [6.87, 8.295, 22.749], [8.802, 0.602, 17.172], [5.115, 5.629, 21.648], [1.616, 5.63, 21.654], [4.298, 9.458, 18.099], [5.683, 8.524, 13.764], [-0.132, 8.297, 22.754], [8.615, 1.75, 23.119], [2.918, 9.956, 16.641], [2.431, 1.466, 14.462], [9.078, 3.16, 19.075], [8.617, 5.632, 21.655], [6.87, 7.041, 21.167], [5.3, 3.355, 17.145], [8.553, 0.666, 19.646], [5.251, 10.497, 19.426], [6.868, 4.515, 21.362], [6.871, 9.764, 21.356], [0.069, 6.954, 17.968], [1.617, 7.002, 23.125], [7.781, 8.48, 18.736], [1.613, 1.747, 23.11], [-0.134, 4.516, 21.367], [5.12, 6.999, 23.119], [6.468, 8.111, 15.928], [0.576, 1.529, 16.62], [3.362, 4.512, 21.356], [6.865, 3.043, 22.749], [8.614, 4.192, 23.181], [2.791, 2.584, 19.282], [1.788, 5.489, 19.467], [-0.137, 7.044, 21.171], [4.855, 6.691, 15.181], [2.644, 5.26, 14.598], [4.682, 3.147, 19.104], [7.002, 3.779, 15.869], [4.218, 0.949, 11.723], [7.507, 6.602, 16.77], [9.942, 6.248, 14.534], [7.964, 3.974, 13.72], [2.217, 1.098, 16.105], [7.684, 1.106, 14.451], [7.102, 9.862, 13.473], [-0.798, 8.088, 19.358], [0.877, 5.059, 13.909], [6.576, 1.897, 17.955], [7.78, 4.831, 11.909], [9.346, 10.383, 15.469], [0.493, 9.401, 15.57], [6.777, 2.639, 14.331], [8.933, 7.654, 13.542], [0.129, 9.657, 18.465]]}, "run_times": ["melt and quench of 2 cells with the learned potential PET-MAD, 64 runs (164 atoms): 1,999 to 5,488 s each on 4 vCPUs (AMD EPYC, Intel Xeon).", "r²SCAN relaxation, 128 runs (164 atoms): 104 to 896 s each on 16 vCPUs (AMD EPYC, Intel Xeon).", "HSE06 single point, 4 runs (164 atoms): 408 to 715 s each on 16 vCPUs (AMD EPYC, Intel Xeon)."]}